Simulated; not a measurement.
{"title": "A matched pair for the selective deposition of Mo: MoO₂Cl₂, with SiMe₂(tBu)(NMe₂) as the inhibitor, on Mo(110) and on SiO₂", "precursor": "MoO₂Cl₂ [dichlorodioxomolybdenum]", "inhibitor": "SiMe₂(tBu)(NMe₂) [(tert-butyl)(dimethylamino)dimethylsilane]", "series": ["Selective deposition: MoO₂Cl₂ [dichlorodioxomolybdenum], after each inhibitor, on two surfaces. The first is bare Mo(110), and the second is amorphous SiO₂ with 4.1 OH per nm²"], "method": "Plane-wave PAW DFT, on periodic slabs. Learned potentials quenched any glass and proposed the poses and paths, and r²SCAN+rVV10 refined the lowest, so it gives the structures, bond lengths and charges. The other functionals' energies are single points on those structures, with hybrids only where the slab has a gap. A lower pose or path may exist, and only a few sorts of first reaction were searched. On a layer those were up to three sorts at what is left of the surface, and one attack on the inhibitor.", "known_errors": "Such calculations failed our test of whether they predict a measured selectivity. A kinetic rule, which we fixed beforehand, turned their energies into a call of growth on one surface, on the other, or with no selectivity. It was right for 22 of 50 published cases (44%), where always saying “no selectivity” is right for 25. Of the 25 selective cases it got 6 and had 3 backwards, and it called 9 of the other 25 selective. Where all the functionals agreed it was right for 19 of 38. On 24 further cases it got 11, as does that same guess. This tests the slabs, the energies and that rule together, and says nothing of any one energy's accuracy. The simpler comparisons of rates that are given here weren't tested themselves, and neither they nor the methods' agreement should be read as a forecast of whether or where a film grows. Each surface is one small, ideal patch, which is taken to stay as it is. A rate is that of the most reactive site that was found, however scarce, so a face with few such sites can seem as reactive as one with many. Steps, grain boundaries, dirt, later reactions, the precursor's decomposition in the gas and the growth of nuclei are left out, so a ratio of first steps' rates isn't a film's selectivity. This method's transition states missed our check against measurements: r²SCAN+rVV10 put 18 of 19, mostly of small molecules on silicon and metals, lower against the gas than experiments do, and was off by 0.38 eV on average (76% of their mean size, or 3.7 decades in a rate at 250 °C), and rev-vdW-DF2 by 0.30 eV (59%). A second check judged r²SCAN+rVV10's mean errors by pass marks that we fixed beforehand. Its measurements are mostly of small molecules, and its desorptions mostly of weakly bound ones, near 200 K. The 55 free-energy barriers to desorption from metals were 22% off, mostly too high, which passes, but is no better than guessing one value for all (rev-vdW-DF2 was 30% off, mostly too low, and misses). Without Au and Ag r²SCAN+rVV10's error is 32%, which would miss. The 31 on bare oxides and graphite were 18% off, which passes (rev-vdW-DF2 was 29% off, and misses). The 20 prefactors of desorption were 1.5 decades off, mostly too high, which only just passes, but is no better than guessing one value for all. The 16 free-energy barriers to a first reaction on metals were 26% off, mostly too low, which misses (rev-vdW-DF2 was 26% off, mostly too low, and misses). The 14 free-energy barriers to a layer's decomposition on metals were 51% off, mostly too high, which misses, and is no better than guessing one value for all (rev-vdW-DF2 was 50% off, and misses). The worst was four times too high, in a perfect layer that left its fragments no free site, and 3 more layers gave no value. The 10 chances that a precursor reacts at a collision were 4.2 decades off, too high in 8, which misses, and is no better than guessing one value for all (rev-vdW-DF2 was 4.0 decades off, too high in 8, and misses). About half of those references are our estimates from the dose that saturates a face, whereas the calculation is for its best site. The 12 chances that H₂ or CH₄ reacts at a collision with a metal were 1.6 decades off, too high in 12, which passes (rev-vdW-DF2 was 1.0 decades off, too high in 10, and passes). The 43 full layers' densities were 27% off, which misses. On metals the outcome was right for 42 of 43 molecules that react on heating, and 18 of 27 that leave whole, which misses. Another 5 of its slowest cases hadn't ended. No rate was checked for a precursor of Mo, Ru or Hf, on a native oxide, or for any precursor on a layer. The SiO₂ slab isn't in its lowest form. The values here count from the slab as it was prepared, unless they say otherwise.", "definitions": "Energies are electronic ones, in eV, with no zero-point term. A binding energy, a top and a reaction energy count from the surface and the molecule apart, and are negative where they lie lower. A reaction's top is its highest saddle, or what stands in for one, and its products may lie higher still. Its barrier is that top above the whole molecule's bound state, as it's given. No barrier was searched between that state and the gas or a path's start, so the desorption barrier is taken as the binding's size. A reaction's values are those of the site where its path was followed, and its product may lie lower at another. A table of the fastest reaction's rates takes each method's own fastest at each temperature. But on a layer each reaction's way in from the gas was followed too, and gives the top where it's the harder step. A layer's loss counts from the intact layer, with any co-reactant apart. It's that of one of the better-held molecules, so a weaker one may go sooner, and the last ones later. A method that has no value for it is given r²SCAN+rVV10's in the fates. Those and the uptakes are a freshly dosed layer's, before any co-reactant. A star marks what is bound to the surface, and ·H a molecule or ligand that has taken up a hydrogen.", "rates": {"about": "Rates are by transition-state theory, from each named method's energies on r²SCAN+rVV10's structures, with a value for each temperature. The spread is the range of the methods' logarithms. rev-vdW-DF2 and optB88-vdW are close kin, so their agreement shows little. Gases are ideal, with their translation, rigid rotation, symmetry number and spin. Calculated vibrations are r²SCAN+rVV10's harmonic ones, of the whole molecule and of the surface's light atoms that it engages. A small imaginary one counts as real, and any under 50 cm⁻¹ is raised to that. Vibrations from the clean face are r²SCAN+rVV10's harmonic ones for the same sort of state without the inhibitor, so they leave out any entropy that crowding takes. Estimated vibrations come from a rule of ours, which turns a gas's rigid motions into soft vibrations and is fitted to calculated ones, so their prefactors are only typical ones. On 919 calculated states, most of them outside that fit, it misses the free energy's thermal part by 12% on average (about 13-fold in a rate at 280 °C), and by far more with bulky ligands, so it's shifted to match a like calculated state where there is one. Every site is taken to cover 0.2 nm², to match the calculated one, to ignore its neighbours and to trap each molecule that strikes it while it's empty. Desorption follows from that by detailed balance. “At once” marks a constant over kT/h, about 10¹³ s⁻¹, where this theory fails and no spread is given. A reaction's rate is how fast an unreacted site is converted for good, if that were its only reaction. A product can fall back until its by-product leaves, or until a further step uses it up, which is assumed to take a second. Only the time that a site spends unreacted is counted, so a rate can exceed that step's. A reaction with no barrier, whose product lies below the bound molecule, is taken straight from the gas, with no wait as that molecule, so its rate is an upper limit. A layer's group that leaves as a molecule counts as lost only once it's in the gas. An H atom that splits off an arriving molecule on a metal is assumed not to return. The rate includes the wait for a molecule, so it can't exceed the collisions, and methods that all reach that limit may still differ on the barrier. Tunnelling, other conformers and a weakly bound molecule's free gliding are left out, so the spread isn't the whole error. These are single steps on an ideal face, and not rates of growth.", "celsius": [250, 400, 550], "pressures_Pa": {"precursor": 10, "inhibitor": 100}}, "surfaces": {"Mo(110)": {"is": "bare Mo(110)", "work_function_eV": {"r²SCAN+rVV10": 4.74}}, "SiO₂": {"is": "amorphous SiO₂ with 4.1 OH per nm²", "note": "This is one patch of 1.5 nm² of one glass, whose sites differ from each other and from other patches'. It has strained small rings, and hollows about 5 Å deep.", "slab's_band_edges_from_the_vacuum_eV": {"r²SCAN+rVV10": {"highest_filled": -8.15, "lowest_empty": -1.93}, "HSE06-D3(BJ)": {"highest_filled": -9.09, "lowest_empty": -1.75}}}}, "precursor_on_the_clean_surfaces": {"Mo(110)": {"cell": "1.12 nm², 64 atoms before the gas, 3×3 k-points and 540 eV", "doubts": ["Some of these results are doubtful; see the notes after them."], "whole_molecule": {"held_by": "4 bonds between its Mo and the face's Mo, 4 bonds between its O and the face's Mo and 5 bonds between its Cl and the face's Mo", "shortest_distances_Å": {"its Mo to the face's Mo": 2.39, "its O to the face's Mo": 1.91, "its Cl to the face's Mo": 2.51}, "its_most_stretched_bond": "Mo–Cl, by 27%", "bader_charge_of_the_bound_molecule_e": -2.42, "binding_energy_eV": {"r²SCAN+rVV10": -5.06, "rev-vdW-DF2": -4.54, "optB88-vdW": -4.52, "spread": "0.54 eV (11%)"}, "vibrations": "calculated", "desorption": {"log10_prefactor_per_second_at_400_C": 17.6, "log10_rate_constant_per_second": {"r²SCAN+rVV10": [-30.1, -19.5, -12.7], "rev-vdW-DF2": [-25.1, -15.5, -9.5], "optB88-vdW": [-24.9, -15.4, -9.4], "spread": [5.2, 4.1, 3.3]}}}, "fastest_reaction_by_r²SCAN+rVV10_at_400_C": {"equation": "MoO₂Cl₂ → MoO₂Cl* + Cl*", "doubts": ["Some of these results are doubtful; see the notes after them."], "sort": "scission of its Mo–Cl bond", "bader_charge_of_the_gas's_atoms_at_its_end_e": -2.71, "reaction_energy_eV": {"r²SCAN+rVV10": -5.98, "rev-vdW-DF2": -5.35, "optB88-vdW": -5.3, "spread": "0.68 eV (11%)"}, "vibrations": "calculated", "notes_on_the_results": {"doubts": ["No barrier was found on the path to its product, so its rate is an upper limit.", "Its reaction energy is that of a lower form of the product, to which no way was calculated."]}}, "other_reactions": [{"equation": "MoO₂Cl₂ → MoOCl* + O* + Cl*, in which further bonds part too", "doubts": ["Some of these results are doubtful; see the notes after them."], "r²SCAN+rVV10": {"reaction_energy_eV": -6.15}, "notes_on_the_results": {"doubts": ["Another proposed path, which might be lower, came to nothing in DFT.", "One of its bonds parts where no saddle was located, so its saddle is that of another stage.", "Bonds other than its own changed too, and the energies include that."]}}], "notes_on_the_results": {"doubts": ["The bound molecule has a bond far longer than in the gas (Mo–Cl, by 27%), so it's only loosely called whole.", "The single point of the bound molecule has a force of 0.18 eV/Å, where the run that made its structure had 0.02. That run had no spin, and the single point has moments."]}}, "SiO₂": "It isn't given here."}, "inhibitor_on_the_clean_surfaces": {"Mo(110)": {"cell": "1.12 nm², 64 atoms before the gas, 3×3 k-points and 510 eV", "whole_molecule": {"held_by": "1 bond between its N and the face's Mo", "shortest_distances_Å": {"its N to the face's Mo": 2.51}, "its_most_stretched_bond": "Si–N, by 5%", "bader_charge_of_the_bound_molecule_e": -0.13, "binding_energy_eV": {"r²SCAN+rVV10": -1.24, "rev-vdW-DF2": -0.99, "optB88-vdW": -1.05, "spread": "0.25 eV (20%)"}, "vibrations": "calculated", "desorption": {"log10_prefactor_per_second_at_400_C": 19.5, "log10_rate_constant_per_second": {"r²SCAN+rVV10": [8.1, 10.7, 12.3], "rev-vdW-DF2": [10.5, 12.5, "at once"], "optB88-vdW": [10.0, 12.1, "at once"], "spread": [2.4, 1.8, null]}}}, "fastest_reaction_by_r²SCAN+rVV10_at_400_C": {"equation": "SiMe₂(tBu)(NMe₂) → C₈H₂₀NSi* + H*, by C–H scission", "doubts": ["Some of these results are doubtful; see the notes after them."], "sort": "scission of one of its C–H bonds", "lengths_at_its_top_Å": {"C–H, parting": 1.46}, "bader_charge_of_the_gas's_atoms_at_its_end_e": -1.14, "reaction_energy_eV": {"r²SCAN+rVV10": -2.34, "rev-vdW-DF2": -2.02, "optB88-vdW": -1.98, "spread": "0.36 eV (15%)"}, "vibrations": "calculated", "log10_prefactor_per_second_at_400_C": 12.9, "notes_on_the_results": {"doubts": ["By r²SCAN+rVV10 at 400 °C its H could return within a second, so its rate holds only if that H is carried off.", "Its reaction energy is that of a lower form of the product, to which no way was calculated."]}}, "other_reactions": [{"equation": "SiMe₂(tBu)(NMe₂) → SiMe₂(tBu)* + NMe₂*", "doubts": ["Some of these results are doubtful; see the notes after them."], "r²SCAN+rVV10": {"reaction_energy_eV": -2.59}, "notes_on_the_results": {"doubts": ["Another proposed path, which might be lower, came to nothing in DFT.", "Its saddle is very loose, or another motion's.", "Its reaction energy is that of a lower form of the product, to which no way was calculated."]}}]}, "SiO₂": {"cell": "1.45 nm², 101 atoms before the gas, 1×1 k-points and 540 eV", "whole_molecule": {"held_by": "1 hydrogen bond between its N and the face's H", "shortest_distances_Å": {"its N to the face's H": 1.64}, "its_most_stretched_bond": "Si–N, by 4%", "bader_charge_of_the_bound_molecule_e": 0.11, "binding_energy_eV": {"r²SCAN+rVV10": -1.06, "rev-vdW-DF2": -1.01, "optB88-vdW": -1.28, "HSE06-D3(BJ)": -1.14, "ωB97M-V": -1.05, "spread": "0.27 eV (25%)"}, "vibrations": "calculated", "desorption": {"log10_prefactor_per_second_at_400_C": 19.2, "log10_rate_constant_per_second": {"r²SCAN+rVV10": [10.1, 12.1, "at once"], "rev-vdW-DF2": [10.6, 12.5, "at once"], "optB88-vdW": [7.9, 10.5, 12.0], "HSE06-D3(BJ)": [9.3, 11.5, 12.9], "ωB97M-V": [10.2, 12.2, "at once"], "spread": [2.7, 2.0, null]}}}, "fastest_reaction_by_r²SCAN+rVV10_at_400_C": {"equation": "O–H* + SiMe₂(tBu)(NMe₂) → O–SiMe₂(tBu)* + HNMe₂", "doubts": ["Some of these results are doubtful; see the notes after them."], "sort": "exchange of its NMe₂ with the face's O–H", "lengths_at_its_top_Å": {"O–H, parting": 1.69, "H–N, forming": 1.04, "Si–O, forming": 2.39}, "reaction_energy_with_the_by_product_in_the_gas_eV": {"r²SCAN+rVV10": -1.12, "rev-vdW-DF2": -1.01, "optB88-vdW": -1.21, "HSE06-D3(BJ)": -1.19, "ωB97M-V": -1.14, "spread": "0.20 eV (18%)"}, "desorption_barrier_of_the_by_product_eV": {"r²SCAN+rVV10": 0.4, "rev-vdW-DF2": 0.34, "optB88-vdW": 0.49, "HSE06-D3(BJ)": 0.4, "ωB97M-V": 0.41, "spread": "0.15 eV (37%)"}, "vibrations": "calculated", "log10_prefactor_per_second_at_400_C": 12.0, "notes_on_the_results": {"doubts": ["Another proposed path, which might be lower, came to nothing in DFT."]}}}}, "inhibitor_layers": {"Mo(110)": {"form": "a layer of SiC₈H₂₀N from SiMe₂(tBu)(NMe₂), held by C–Mo and N–Mo bonds (SiMe₂(tBu)(NMe₂) → SiC₈H₂₀N* + ½ H₂)", "doubts": ["Some of these results are doubtful; see the notes after them."], "molecules_in_the_cell": 3, "molecules_per_nm2": 2.0, "height_Å": 6.9, "bonds_to_the_face": {"C–Mo": {"for_each_molecule": 2.7, "mean_Å": 2.4}, "N–Mo": {"for_each_molecule": 1.0, "mean_Å": 2.54}, "Si–Mo": {"for_each_molecule": 0.3, "mean_Å": 3.15}}, "share_of_the_face_hidden_from_above": 0.92, "widest_opening_from_above_Å": 1.8, "widest_opening_with_one_missing_Å": 6.3, "energy_of_adding_the_first_eV": {"r²SCAN+rVV10": -1.51, "rev-vdW-DF2": -1.31, "optB88-vdW": -1.31, "spread": "0.20 eV (13%)"}, "loss_by_heat": {"equation": "C₈H₂₀NSi* → CH₂* + C₇H₁₈NSi*", "doubts": ["Only the scission of one of each molecule's Si–C bonds was searched. Its other bonds may part far sooner.", "Some of these results are doubtful; see the notes after them."], "reaction_energy_eV": {"r²SCAN+rVV10": -0.14, "rev-vdW-DF2": -0.09, "optB88-vdW": 0.03, "spread": "0.17 eV (121%)"}, "vibrations": "calculated and estimated", "log10_rate_of_crossing_its_top_per_molecule_per_second": {"r²SCAN+rVV10": [9.5, 10.3, 10.8], "rev-vdW-DF2": [9.7, 10.5, 11.0], "optB88-vdW": [8.9, 9.9, 10.5], "spread": [0.8, 0.6, 0.5]}, "notes_on_the_results": {"doubts": ["By r²SCAN+rVV10 at 400 °C its product mostly falls back, so its rate of crossing is an upper limit on its decomposing by this path.", "In C₈H₂₀NSi* → CH₂* + C₇H₁₈NSi* nothing was followed to the gas. Its products lie where the path ended, which may be far above their lowest places. So the molecule may decompose nearly as fast as it crosses that top."]}}, "notes_on_the_results": {"doubts": ["The program warned of the cell with 1 molecule (density in vacuum).", "The program warned of the cell with 2 molecules (density in vacuum).", "The program warned of the cell with 3 molecules (density in vacuum).", "The program warned of the cell with 4 molecules (density in vacuum).", "The program warned of the layer with a hole (density in vacuum)."]}}, "SiO₂": {"form": "a layer of SiC₆H₁₅ from SiMe₂(tBu)(NMe₂), held by Si–O bonds, in place of some of the face's H (SiMe₂(tBu)(NMe₂) + H* → SiC₆H₁₅* + C₂H₇N)", "molecules_in_the_cell": 3, "molecules_per_nm2": 2.1, "height_Å": 4.3, "bonds_to_the_face": {"Si–O": {"for_each_molecule": 1.0, "mean_Å": 1.68}}, "share_of_the_face_hidden_from_above": 0.77, "widest_opening_from_above_Å": 5.0, "widest_opening_with_one_missing_Å": 5.1, "face's_protons_left_in_the_cell": {"O–H": 3}, "energy_of_adding_the_first_eV": {"r²SCAN+rVV10": -1.19, "rev-vdW-DF2": -1.12, "optB88-vdW": -1.3, "HSE06-D3(BJ)": -1.28, "ωB97M-V": -1.2, "spread": "0.18 eV (15%)"}, "loss_by_heat": {"equation": "C₆H₁₅OSi* + H* → C₆H₁₆OSi", "doubts": ["Some of these results are doubtful; see the notes after them."], "reaction_energy_with_the_by_product_in_the_gas_eV": {"r²SCAN+rVV10": 2.5, "rev-vdW-DF2": 2.22, "optB88-vdW": 2.57, "HSE06-D3(BJ)": 2.59, "ωB97M-V": 2.55, "spread": "0.37 eV (15%)"}, "vibrations": "calculated", "log10_rate_per_molecule_per_second": {"r²SCAN+rVV10": [-3.1, 2.0, 4.6], "rev-vdW-DF2": [-0.4, 3.7, 5.5], "optB88-vdW": [-3.8, 1.4, 4.6], "HSE06-D3(BJ)": [-4.0, 1.3, 4.2], "ωB97M-V": [-3.5, 1.6, 4.5], "spread": [3.6, 2.4, 1.3]}, "notes_on_the_results": {"doubts": ["The layer is crowded, in that its weakest molecule gains 0.4 eV less than a lone one in r²SCAN+rVV10. Any one molecule's loss can relieve that, so a fast loss may only thin the layer."]}}}}, "precursor_on_a_full_layer": {"Mo(110)": {"note": "These take the layer as given, though r²SCAN+rVV10 doesn't show it to stay at 250 or 400 or 550 °C.", "cell": "1.54 nm², with 178 atoms in the slab and its layer, 2×2 k-points and a cutoff of 540 eV", "doubts": ["Some of these results are doubtful; see the notes after them."], "not_searched": ["No further reaction was searched, since in the learned potential the precursor reacts freely with the face itself."], "whole_molecule": {"held_by": "bonding of its Mo to the face's Mo and bonding of its O to the face's Mo", "shortest_distances_Å": {"its O to the face's Mo": 2.06, "its Mo to the face's Mo": 2.45}, "height_of_its_Mo_above_the_undisturbed_layer's_highest_heavy_atom_Å": -3.6, "bader_charge_of_the_bound_molecule_e": -1.88, "binding_energy_eV": {"r²SCAN+rVV10": -3.61, "rev-vdW-DF2": -3.01, "optB88-vdW": -3.15, "spread": "0.60 eV (17%)"}, "vibrations": "estimated", "desorption": {"log10_prefactor_per_second_at_400_C": 18.2, "log10_rate_constant_per_second": {"r²SCAN+rVV10": [-15.6, -8.0, -3.3], "rev-vdW-DF2": [-9.7, -3.5, 0.4], "optB88-vdW": [-11.1, -4.6, -0.5], "spread": [5.9, 4.5, 3.7]}}}, "notes_on_the_results": {"doubts": ["The search moved inhibitors by up to 2.5 Å across the face, and the energies include that. No barrier to those moves was calculated, so the layer may block more than this shows."]}}, "SiO₂": {"note": "These take the layer as given, though r²SCAN+rVV10 doesn't show it to stay at 400 or 550 °C.", "cell": "1.45 nm², with 164 atoms in the slab and its layer, 1×1 k-points and a cutoff of 540 eV", "whole_molecule": {"held_by": "no bond or hydrogen bond, going by distances", "shortest_distances_Å": {"its Mo to the face's O": 3.32}, "height_of_its_Mo_above_the_undisturbed_layer's_highest_heavy_atom_Å": -1.0, "bader_charge_of_the_bound_molecule_e": -0.01, "binding_energy_eV": {"r²SCAN+rVV10": -0.62, "rev-vdW-DF2": -0.52, "optB88-vdW": -0.78, "HSE06-D3(BJ)": -0.75, "spread": "0.26 eV (42%)"}, "vibrations": "estimated", "desorption": {"log10_prefactor_per_second_at_400_C": 16.4, "log10_rate_constant_per_second": {"r²SCAN+rVV10": [11.8, 12.9, "at once"], "rev-vdW-DF2": [12.8, "at once", "at once"], "optB88-vdW": [10.3, 11.7, 12.5], "HSE06-D3(BJ)": [10.6, 11.9, 12.7], "spread": [2.5, null, null]}}}, "fastest_reaction_by_r²SCAN+rVV10_at_400_C": {"equation": "O–H* + MoO₂Cl₂ → O–MoO₂Cl* + HCl", "sort": "exchange of its Cl with the face's O–H", "lengths_at_its_top_Å": {"O–H, parting": 1.27, "H–Cl, forming": 1.5, "Mo–O, forming": 2.06}, "reaction_energy_with_the_by_product_in_the_gas_eV": {"r²SCAN+rVV10": 0.18, "rev-vdW-DF2": 0.3, "optB88-vdW": 0.1, "HSE06-D3(BJ)": 0.11, "spread": "0.20 eV (111%)"}, "desorption_barrier_of_the_by_product_eV": {"r²SCAN+rVV10": 0.34, "rev-vdW-DF2": 0.24, "optB88-vdW": 0.34, "HSE06-D3(BJ)": 0.28, "spread": "0.10 eV (29%)"}, "vibrations": "calculated and estimated", "log10_prefactor_per_second_at_400_C": 12.3}, "other_reactions": [{"equation": "O–[C₆H₁₅Si]* + MoO₂Cl₂ → O–MoOCl₂(O[C₆H₁₅Si])*, where the inhibitor's group is in square brackets", "doubts": ["Some of these results are doubtful; see the notes after them."], "r²SCAN+rVV10": {"reaction_energy_eV": 0.19}, "notes_on_the_results": {"doubts": ["At 400 °C its product mostly falls back.", "Its saddle wasn't followed down to the reactants and the products."]}}]}}, "precursor_on_a_layer_with_one_molecule_missing": {"Mo(110)": {"note": "These take the layer as given, though r²SCAN+rVV10 doesn't show it to stay at 250 or 400 or 550 °C.", "cell": "1.54 nm², with 148 atoms in the slab and its layer, 2×2 k-points and a cutoff of 540 eV", "not_searched": ["No further reaction was searched, since in the learned potential the precursor reacts freely with the face itself."], "whole_molecule": {"held_by": "bonding of its Mo to the face's Mo, bonding of its O to the face's Mo and bonding of its Cl to the face's Mo", "shortest_distances_Å": {"its O to the face's Mo": 2.11, "its Mo to the face's Mo": 2.71}, "height_of_its_Mo_above_the_undisturbed_layer's_highest_heavy_atom_Å": -3.7, "bader_charge_of_the_bound_molecule_e": -1.95, "binding_energy_eV": {"r²SCAN+rVV10": -4.99, "rev-vdW-DF2": -4.52, "optB88-vdW": -4.58, "spread": "0.47 eV (9%)"}, "vibrations": "estimated", "desorption": {"log10_prefactor_per_second_at_400_C": 18.2, "log10_rate_constant_per_second": {"r²SCAN+rVV10": [-28.9, -18.3, -11.7], "rev-vdW-DF2": [-24.3, -14.8, -8.8], "optB88-vdW": [-24.9, -15.3, -9.2], "spread": [4.6, 3.5, 2.9]}}}, "fastest_reaction_by_r²SCAN+rVV10_at_400_C": {"equation": "MoO₂Cl₂ → MoO₂Cl* + Cl*", "doubts": ["Some of these results are doubtful; see the notes after them."], "sort": "scission of its Mo–Cl bond", "reaction_energy_eV": {"r²SCAN+rVV10": -5.78, "rev-vdW-DF2": -5.2, "optB88-vdW": -5.26, "spread": "0.58 eV (10%)"}, "vibrations": "from the clean face and estimated", "notes_on_the_results": {"doubts": ["No barrier was found on the path to its product, so its rate is an upper limit.", "That nothing hinders its way from the gas is the learned potential's finding alone."]}}, "other_reactions": [{"equation": "MoO₂Cl₂ → its products* (Mo–Cl parted)", "doubts": ["Some of these results are doubtful; see the notes after them."], "r²SCAN+rVV10": {"reaction_energy_eV": -5.56}, "notes_on_the_results": {"doubts": ["No barrier was found.", "That nothing hinders its way from the gas is the learned potential's finding alone."]}}]}, "SiO₂": {"note": "These take the layer as given, though r²SCAN+rVV10 doesn't show it to stay at 400 or 550 °C.", "cell": "1.45 nm², with 143 atoms in the slab and its layer, 1×1 k-points and a cutoff of 540 eV", "whole_molecule": {"held_by": "no bond or hydrogen bond, going by distances", "shortest_distances_Å": {"its Mo to the face's O": 2.92}, "height_of_its_Mo_above_the_undisturbed_layer's_highest_heavy_atom_Å": -1.8, "bader_charge_of_the_bound_molecule_e": -0.01, "binding_energy_eV": {"r²SCAN+rVV10": -0.71, "rev-vdW-DF2": -0.56, "optB88-vdW": -0.84, "HSE06-D3(BJ)": -0.84, "ωB97M-V": -0.76, "spread": "0.28 eV (39%)"}, "vibrations": "estimated", "desorption": {"log10_prefactor_per_second_at_400_C": 16.4, "log10_rate_constant_per_second": {"r²SCAN+rVV10": [11.0, 12.2, 13.0], "rev-vdW-DF2": [12.4, "at once", "at once"], "optB88-vdW": [9.7, 11.2, 12.2], "HSE06-D3(BJ)": [9.7, 11.2, 12.2], "ωB97M-V": [10.5, 11.9, 12.7], "spread": [2.7, null, null]}}}, "fastest_reaction_by_r²SCAN+rVV10_at_400_C": {"equation": "O–H* + MoO₂Cl₂ → O–MoO₂Cl* + HCl", "sort": "exchange of its Cl with the face's O–H", "lengths_at_its_top_Å": {"O–H, parting": 1.26, "H–Cl, forming": 1.48, "Mo–O, forming": 2.11}, "reaction_energy_with_the_by_product_in_the_gas_eV": {"r²SCAN+rVV10": 0.1, "rev-vdW-DF2": 0.21, "optB88-vdW": 0.02, "HSE06-D3(BJ)": 0.0, "ωB97M-V": 0.03, "spread": "0.21 eV (210%)"}, "desorption_barrier_of_the_by_product_eV": {"r²SCAN+rVV10": 0.36, "rev-vdW-DF2": 0.33, "optB88-vdW": 0.42, "HSE06-D3(BJ)": 0.37, "ωB97M-V": 0.32, "spread": "0.10 eV (28%)"}, "vibrations": "calculated and estimated", "log10_prefactor_per_second_at_400_C": 11.5}, "other_reactions": [{"equation": "O–[C₆H₁₅Si]* + MoO₂Cl₂ → O–MoOCl₂(O[C₆H₁₅Si])*, where the inhibitor's group is in square brackets", "r²SCAN+rVV10": {"reaction_energy_eV": -0.61}, "notes_on_the_results": {"doubts": ["At 400 °C its product mostly falls back."]}}]}}, "comparison": {"about": "These are calculated steps on ideal slabs, and no forecast of whether or where a film grows, even where the methods agree. A rule that we built on such steps called 22 of 50 published cases of selective deposition rightly (44%), where always saying “no selectivity” gets 25. What follows comes from the same states as the rates above. The precursor's uptake is how often an empty site gains it for at least a second. Where the bound molecule stays that long, every collision is assumed to count, less any that a calculated saddle before that state turns back. Otherwise it's the collisions times the chance of its likeliest reaction that leaves its central atom there. It has a range where a product can fall back or carry that atom off, or where the whole molecule, if it ignored its neighbours, would fill most sites but leaves within a second, as the further step that uses that state up takes a second or no time. Where r²SCAN+rVV10 has a by-product leave within that second, its calculated exit is the further step, and gives no range. By our own criterion the inhibitor stays where a lone molecule takes the layer's form within 100 s at 100 Pa, and then can't return to the gas within a second. A form that loses an H to a metal, or an acidic one to a bare metallic nitride's N or a metal's adsorbed O (whose hop to the metal is assumed), stays instead unless it's over 0.2 eV uphill in free energy, with that H adsorbed or gone as H₂ at 0.1 Pa, and always where we lack the H's energy. The layer is then taken to be complete, unless heat removes one of its molecules, or takes one over the top of a scission on a metal (other than a β hydrogen's), within a second, which may only thin it, and the precursor then has no rate. Nor has it where a form that wouldn't last crosses such a top, or loses one of two fragments other than H, sooner than it returns to the gas. Otherwise, where no form stays the surface is taken to be clean, though a few molecules may still break there, and where only another form does, whose layer wasn't calculated, the precursor has no rate. A layer is full by our own cut-off on what a further molecule gains, and a missing molecule's site is as it was before the inhibitor came. Further bonds, cross-links and reactions of a molecule's leftover ligands are left out, and only a few sorts of loss were searched. A form that has given off a by-product is assumed not to return, though on a hydroxylated oxide it might, by taking a neighbouring OH's proton.", "the_inhibitor's_fate": {"Mo(110)": {"note": "These leave out a possible way of decomposing, which wasn't searched.", "r²SCAN+rVV10": ["thins or decomposes", "thins or decomposes", "thins or decomposes"], "rev-vdW-DF2": ["thins or decomposes", "thins or decomposes", "thins or decomposes"], "optB88-vdW": ["thins or decomposes", "thins or decomposes", "thins or decomposes"]}, "SiO₂": {"r²SCAN+rVV10": ["stays", "thins or decomposes", "thins or decomposes"], "rev-vdW-DF2": ["stays", "thins or decomposes", "thins or decomposes"], "optB88-vdW": ["stays", "thins or decomposes", "thins or decomposes"], "HSE06-D3(BJ)": ["stays", "thins or decomposes", "thins or decomposes"], "ωB97M-V": ["stays", "thins or decomposes", "thins or decomposes"]}}, "at_400_C": {"the inhibitor": "By r²SCAN+rVV10, on Mo(110) the inhibitor thins or decomposes, and on SiO₂ it thins or decomposes. On Mo(110) the layer's form lasts only if the H that it loses is carried off. On Mo(110) heat breaks up a better-held molecule of the layer in very roughly 10^-10 s (C₈H₂₀NSi* → CH₂* + C₇H₁₈NSi*, -0.1 eV), though its fragments may rejoin. What that leaves can differ from the calculated gap. On SiO₂ heat removes a better-held molecule of the layer in about 10^-2 s (C₆H₁₅OSi* + H* → C₆H₁₆OSi, +2.5 eV), which may only thin it, as it's crowded. What that leaves can differ from the calculated gap."}}, "run_times": {"about": "Measured hours of all the calculations that this pair draws on, most of which other records share. A card is a GPU.", "programs": ["dft", "dft", "PET-MAD-S 1.6.0", "dft-python", "simple-dftd3 1.7"], "r²SCAN+rVV10": {"core_hours": 1067.32}, "rev-vdW-DF2": {"core_hours": 101.59}, "optB88-vdW": {"core_hours": 108.23}, "HSE06-D3(BJ)": {"core_hours": 38.24, "card_hours": 0.01}, "ωB97M-V": {"core_hours": 74.57, "card_hours": 0.02}, "searches, and other runs": {"core_hours": 367.49, "card_hours": 0.16}}}